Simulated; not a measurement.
{"formula": "Na2Pd(SO4)2", "space_group": "P-1", "property": "electric field gradients and quadrupole couplings", "method": {"name": "r²SCAN", "program": "dft", "known_error": "In our tests on 74 crystals, 83 quadrupole couplings of various elements lay typically 10% from the measured ones, and within 25% four times in five, though small ones can be far off."}, "notes": ["The gradients are for atoms at rest. Vzz is the tensor's principal value of largest size. A coupling is the size of eQVzz/h, for the isotope's tabulated quadrupole moment Q (Stone, IAEA, INDC(NDS)-0833, 2021). A site's number counts its element's sites in the structure's order.", "The remaining notes are on the crystal's structure and ground state.", "In our tests on compounds of Rh, Ir, Pd, Pt or Au with oxygen or a halogen, the gap in r²SCAN was typically 30 to 50% narrower than HSE06's, which may itself be too wide."], "structure": {"cell": {"a": 4.789, "b": 5.903, "c": 6.875, "alpha": 75.34, "beta": 87.02, "gamma": 70.38}, "sites": [["Na", "2i", 0.3148, 0.2783, 0.3081], ["Pd", "1a", 0, 0, 0], ["S", "2i", 0.3796, 0.3114, 0.7843], ["O", "2i", 0.216, 0.5691, 0.6863], ["O", "2i", 0.2417, 0.2267, 0.9809], ["O", "2i", 0.3189, 0.6918, 0.1553], ["O", "2i", 0.4059, 0.1416, 0.6578]], "relaxed_in": "r²SCAN", "starting_structure": "a calculated one from the Open Quantum Materials Database"}, "values": {"sites": {"Na": {"Vzz_1e21_V_per_m2": 0.73, "asymmetry": 0.79, "Vzz_axis": "at 82° to its shortest bond (to O)", "isotope": "23Na", "quadrupole_coupling_size_MHz": 1.84, "highest_NQR_line_MHz": 1.01}, "Pd": {"Vzz_1e21_V_per_m2": null}, "S": {"Vzz_1e21_V_per_m2": -3.04, "asymmetry": 0.73, "isotope": "33S", "quadrupole_coupling_size_MHz": 5.11, "highest_NQR_line_MHz": 2.77}, "O1": {"Vzz_1e21_V_per_m2": 12.8, "asymmetry": 0.17, "isotope": "17O", "quadrupole_coupling_size_MHz": 7.93, "highest_NQR_line_MHz": 2.36}, "O2": {"Vzz_1e21_V_per_m2": 14.4, "asymmetry": 0.66, "isotope": "17O", "quadrupole_coupling_size_MHz": 8.91, "highest_NQR_line_MHz": 2.49}, "O3": {"Vzz_1e21_V_per_m2": 14.0, "asymmetry": 0.57, "isotope": "17O", "quadrupole_coupling_size_MHz": 8.65, "highest_NQR_line_MHz": 2.45}, "O4": {"Vzz_1e21_V_per_m2": 13.1, "asymmetry": 0.04, "isotope": "17O", "quadrupole_coupling_size_MHz": 8.08, "highest_NQR_line_MHz": 2.42}}}, "ground_state": {"method": "r²SCAN", "program": "dft", "energy_above_hull_meV_per_atom": 0, "magnetic_order": "none"}, "notes_on_the_results": {"notes": ["In 10²¹ V/m², Vzz comes out as −24.7 (asymmetry 0.15) at Pd. That isn't given as a value, since it's what is left of large parts that cancel, on which our codes have disagreed."]}, "run_times": {"this_property": ["r²SCAN single point with electric field gradients (13 atoms, 240 k-points): 10 s on 16 vCPUs (Intel Xeon)."]}}